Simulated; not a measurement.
{"film": "NiSi2", "face": "NiSi₂(111)", "precursor": "Ni(CO)4", "co_reactants": ["SiH2I2"], "about": "A calculated cycle of thermal atomic layer deposition (ALD), in growth on one face of the film itself, so it says nothing of nucleation on another material. Its values are calculated, and use a measurement only where they say so. The precursor and the process may never have been tried, and volatility wasn't calculated. * marks an adsorbed species, (g) a gas and (s) a solid. Formulas show which atoms are joined, and no multiple bonds.", "caveat": "In rev-vdW-DF2's tests of this slab with Cl, CO and an adatom, a finer k-mesh than the energies' moved an energy of adsorption by up to 0.02 eV (2.5%), a wider cell (where the site was the same) by 0.009 eV (1.1%), and more held layers by 0.01 eV (1.2%), where the percentages are of those energies' mean size.", "series": ["Thermal ALD on NiSi₂(111) with SiH2I2, in which the metal's precursor changes", "Thermal ALD on NiSi₂(111) from Ni(CO)4, in which the co-reactant changes", "Thermal ALD from Ni(CO)4 and SiH2I2, in which the film or its face changes"], "conditions": "Ni(CO)4 at 10 Pa for 2 s, then SiH2I2 at 100 Pa for 10 s, each followed by 5 s in vacuum.", "method": {"slab": "The slab was cut from the crystal at rev-vdW-DF2's lattice (a = 5.437 Å), and is 10.9 Å thick, with its lowest 50% of atoms held and Si outermost. In rev-vdW-DF2 it had the lowest surface energy of 18 endings of 9 low-index faces that aren't polar, each in its smallest cell, at chemical potentials midway between those of the film's equilibria with its two neighbouring solids.", "dft": "Plane-wave PAW DFT in our DFT code. Each adsorbed fragment and each step was calculated alone on a slab about 11 to 14 Å wide. Learned potentials proposed poses and paths, and rev-vdW-DF2 gave the structures and the adsorbates' harmonic vibrations. r²SCAN+rVV10, optB88-vdW and RPBE are single points on those. optB88-vdW is close kin to rev-vdW-DF2, so their agreement shows little. RPBE has no dispersion, and can leave a molecule unbound on those structures, which acts as a false barrier to its landing, so its kinetics means little for bulky precursors.", "network": "The steps were listed by rule: the loss of each ligand, the scissions of small fragments, chosen transfers of H and of ligands, and the ways to volatile products. A step outside that list may be faster. A metal complex or silane that any of our cycles doses is taken only in the pose in which it lands, even where a step makes it on the face. Some have a form that is lower by 0.2 to about 2 eV, so such a step can be far too slow. No step here joins C* to C2*, which can matter. ", "rates": "Harmonic transition-state theory, on the adsorbates' own modes less a saddle's lowest, with those under 50 cm⁻¹ raised to that, and ideal gases with their full entropy. There's no tunnelling, and equivalent paths count once. Diffusion and a molecule's landing in its adsorbed state are assumed to have no barrier. An atom joins or leaves a solid, with no barrier, as a bare adatom. On a flat face a lone one usually lies well above the solid, so the last ligand may leave more easily at a real step or island. A metal atom can also do so with one of the face's O, as at a kink, and in a further run with one halogen. Either can give etching, which may or may not be real. Where DFT's layers of a compound film's own elements, or of Al or Zn, gather into islands, atoms also pass straight between those and the solids, which can speed etching as well as growth, though a step's values are a lone adatom's. Other atoms first have to leave theirs.", "simulation": "Our own mean-field rate equations, with 15 sites a nm² and nothing fitted to measurements, ran from the clean face for up to 100 cycles. Residues can go on building up for thousands, so even a growth that isn't marked as still changing may later fall, or stop. By-products never return, one with a metal, Si or B but no C or H leaves no faster than its vapour pressure in that functional allows (where it isn't also a reactant, and the calculated solids and 100 Pa of O2 can make it up; RPBE's is often many powers of ten above the others', and can give false etching), and the face keeps its structure. In a cycle, residues stay on top and block the face, and a solid that their chemical potentials favour is only noted. The precursor was also run by itself, on the steps that all its cycles on this face share, and once more with its metal's carbides, nitrides, oxides and phosphides free to grow and one atomic layer of the film within reach. Any carbon of its own can also become graphite, with no barrier, in a third such run, and in no other. In those three its own O, and its N except on a nitride, are crowded as its other fragments are. No other solid has a surface of its own, so the model can miss the growth of an oxide that ends a real window. The cycles ended sooner only where they repeated exactly, or were very slow to integrate. Any others are marked as still changing if their deposit varied by over 5% plus 0.005 atoms a nm² in the last 30, unless they swing. A swing's mean can depend on the time steps. The metal and each calculated compound of the film's two elements can grow, with no barrier to nucleation or to mixing, though a bare metal atom reaches a compound only through its pure solid, and one atomic layer of the earlier film can react in each cycle, or in the whole of a reactant's run by itself. Many windows rest on that depth. Si or B that nothing takes up stays adsorbed, so its dose limits itself by assumption. Bare foreign adatoms that are under 1e-20 a site name no solid, unless the face also holds islands of them, or bare carbon chains.", "crowding": "A fragment's binding weakens as in DFT's layers of it, or of one with the same two or more atoms other than H, and steeply beyond the densest, which a small cell can make too sharp for a large ligand. Any other, and NH3, is raised by the layer's spreading pressure times its van der Waals footprint, and if it's volatile by at most its binding. Any attraction in DFT's layers is left out, unless single atoms gather into islands. A gas with a calculated vapour pressure counts as volatile above 1e-4 Pa, a sharp switch that can itself start or stop the growth. Only this cycle's own layers lend their curves, so another cycle on this face may crowd the same fragment differently. A molecule that may lie on top of the layer takes almost no room, so one that evaporates slowly can pile up past a layer. A metal complex's saddle is raised as its reactants are, and any other by the mean of its two sides. There are no hydrogen bonds between unlike species, so NH3 and H2O are hindered too much. In 5678 of our rev-vdW-DF2 calculations of a fragment or a saddle in a layer of another, made after this rule was chosen, the mean rise was 0.52 eV, and 0.80 eV by this rule, whose mean error was 0.50 eV (77% of the rises' mean size). 40% of those layers were of O, CO, Cl or F, and 75% on pure metals. A full layer can jam, since a step's products need their whole size in it, which can give a false lack of growth. Growth can be very sensitive to those sizes: making one residue 7% smaller cut one cycle's a hundredfold, and giving fragments that differ only in H their own sizes, in place of one, moved some onsets by over 200 K, in several functionals alike. The model also assumes that H crowds only H, that bare metal atoms crowd only each other, that a co-reactant's own O, N, halogen, Si, B, Al or Zn species crowd only each other (but for O beside a halide or oxide precursor), and that all the rest crowd each other. In DFT's layers those groups do crowd each other. The assumption stands in for a real layer's defects and for reactions on top of it, so the groups' amounts can add up to more than a real face holds. One further run has a single group."}, "checks_against_measurements": ["This model missed our pass mark against published processes (70% of each outcome right, and temperatures within 50 K, better than guessing their median and 75% in order). So did an earlier version, whose cases guided its changes. It ran at its own doses, on flat faces, and is fitted to no case, but wasn't built blind to any. Growth counted, self-limited or not, at any temperature that the paper tried, unless one foreign solid stayed favoured. The figures are rev-vdW-DF2's. Its new cases are too few for a pass. Of 6 processes that grew the metal, it grew it in 3, but all of those are just old cases with one more dose. In 6 that grew an oxide or a nitride, it grew no metal, but nothing else either. For 7 precursors, its temperatures of decomposition were a mean 219 K from the published ones (42% of the absolute temperature; +162 K with its sign), or 120 K (23%; +40 K) if their carbon can become graphite, against 85 K for guessing their median. Many of the published ones are only upper bounds, and one is disputed. On the old cases, which are no test of the changes, it grew the metal in 19 of the 24 that did (RPBE in 4, and rev-vdW-DF2 in 2 if every adsorbate crowds every other), and wrongly in 3 of the 11 that didn't. It was off by 78 K (16%; +58 K) in 18 lowest reported temperatures of growth, against 47 K for guessing, and by 267 K (50%; +255 K) in 8 of decomposition, or 126 K (24%; +37 K) with graphite, against 86 K. Temperatures outside 50 to 650 °C count as those ends, and without graphite 9 of the 15 precursors didn't decompose below 650 °C. Most of the processes that grew the metal burn the ligands of Ru, Rh or Ir, and none confirms the model's growth from a chloride, or of a silicide or an aluminide.", "Against the tabulated enthalpies of 26 whole reactions of 12 precursors (halides, carbonyls and RuO₄), for each molecule of precursor, the mean absolute error was 1.57 eV (47% of the mean size) in rev-vdW-DF2, 1.59 (47%) in r²SCAN+rVV10, 1.94 (57%) in optB88-vdW and 1.76 (52%) in RPBE. Every one was too far uphill in every method, so the methods' spread doesn't show this error. VASP repeated three of them in all but RPBE, and was a further 0.05 to 0.36 eV uphill (2% to 13% of the error). In rev-vdW-DF2, 93 differences between them of over 0.3 eV (5.1 on average) were 15% off, and 95% had the right sign. So rev-vdW-DF2 missed our pass mark (0.5 eV and 15%). For 3 that burn two precursors' ligands, the mean absolute error was 5.53 eV (8.9% of the mean size) in rev-vdW-DF2, 4.46 (7.1%) in r²SCAN+rVV10, 5.67 (9.1%) in optB88-vdW and 4.88 (7.8%) in RPBE. So rev-vdW-DF2 missed our pass mark (the same).", "Against 15 barriers of small molecules on Ru, Rh, Ir and NiAl, derived from measurements (three are those of functionals that match molecular beams, one of them RPBE), the mean absolute error was 0.41 eV (46% of the mean size) in rev-vdW-DF2, 0.50 (55%) in r²SCAN+rVV10, 0.35 (39%) in optB88-vdW and 0.16 (18%) in RPBE. On average rev-vdW-DF2 put the 7 from the gas 0.56 eV (77%) too low, the 5 splittings on the surface 0.29 eV (31%) too low and the 3 recombinations 0.28 eV (22%) too high. In rev-vdW-DF2, 29 differences between them of over 0.2 eV (0.87 on average) were 58% off, and 86% had the right sign. So rev-vdW-DF2 missed our pass mark (0.2 eV and 25%, with differences under 50% off and 85% right in sign). RPBE met it. Trends between faces are barely tested. No measured case had a halogen, a precursor or a large ligand, or was on Mo or a silicide.", "Against 9 binding energies of H, O and small molecules on Ru, Rh and Ir, derived from measurements, the mean absolute error was 0.33 eV (29% of the mean size) in rev-vdW-DF2, 0.49 (43%) in r²SCAN+rVV10, 0.33 (29%) in optB88-vdW and 0.29 (25%) in RPBE. In rev-vdW-DF2, all of them were too strong. RPBE's error is mostly that of NH₃ and two alkanes, which it binds too weakly or not at all. In rev-vdW-DF2, 7 differences between them of over 0.2 eV (0.61 on average) were 25% off, and 100% had the right sign. So rev-vdW-DF2 missed our pass mark (0.2 eV and 25%, with differences under 50% off and 85% right in sign). Trends between faces are barely tested. No measured case had a halogen, a precursor or a large ligand, or was on Mo or a compound."], "this_network": {"fragments": 57, "steps": {"with a saddle": 74, "with no saddle on their lowest proposed path": 7, "with an estimated top": 1, "dropped, since a fragment of theirs falls apart by itself": 2}, "layers": 15}, "how_steps_are_given": "Each functional's list is the reaction energy and the barrier (electronic, in eV), and log10 of the rate constant per second at 200, 300 and 400 °C. All are for the bare face, and count from reactants that lie apart, so crowding changes them. A rate is the constant times each reactant's coverage, and a landing's is for one site at its dose's pressure. The bonds and the prefactor are rev-vdW-DF2's, and the prefactor goes with the electronic barrier at 300 °C. The lists of fastest steps rank only scissions, chosen transfers and desorption, and not additions or most other reverse steps, which may be faster.", "cycle": {"simulation": "rev-vdW-DF2's at 250 °C", "outcome": "unlimited growth, off the film's composition", "its last cycle's balance for each Ni atom, to two figures, without traces but with side reactions, which an endless supply of gas can make huge": "Ni(CO)4(g) → Ni(s) + 4 CO(g)", "route": "One closed route along that cycle's net flows, for one unit of Ni. Others run beside it, so its net reaction needn't be the balance. On balance this route takes up no SiH2I2.", "net": {"reaction": "Ni(CO)4(g) → Ni(s) + 4 CO(g)", "electronic energy, and free energy at 200, 300 and 400 °C with each gas at 1 bar, in eV": {"rev-vdW-DF2": [2.85, 0.69, 0.28, -0.12], "r²SCAN+rVV10": [2.96, 0.81, 0.4, 0.0], "optB88-vdW": [2.76, 0.6, 0.19, -0.21], "RPBE": [2.65, 0.5, 0.09, -0.31]}, "agreement": "The functionals agree on the sign at 300 °C, where they differ by up to 0.31 eV, or 129% of its mean size.", "by_other_methods": {"about": "Enthalpy at 298 K, partly from measurement. The gases and the solid's free atoms are in each method, in Gaussians, with rev-vdW-DF2's vibrations. The atoms condense by their elements' measured enthalpies of sublimation (CRC Handbook, 2000), and a compound forms from its elements in rev-vdW-DF2. It has no spin–orbit coupling, whose lowering of a heavy atom would put deposition further downhill. No rate or simulation uses it. Against the tabulated enthalpies of 12 reductions of gaseous halides and oxides by H₂, the mean absolute error was 0.46 eV (20% of the mean size) in ωB97M-V, 0.55 (23%) in ωB97M(2) and 0.35 (15%) in CCSD(T). So ωB97M-V missed our pass mark (0.5 eV and 15%). On the 26 reactions by which the slabs' methods were checked, the mean absolute error was 0.72 eV (21% of the mean size) in ωB97M-V, 0.85 (25%) in ωB97M(2) and 0.32 (9.4%) in CCSD(T). On the 3 that burn ligands, the mean absolute error was 1.68 eV (2.7% of the mean size) in ωB97M-V, 1.68 (2.7%) in ωB97M(2) and 0.32 (2.1%) in CCSD(T) (on the 1 that gave a value). No scored case had Rh or Ir. The double hybrid ωB97M(2) can break down on Ni and Co complexes: it gives 4.0 eV for Ni(CO)4 → Ni + 4 CO, over twice CCSD(T)'s 1.9. No scored case had Co.", "enthalpy_at_25_°C_eV": {"CCSD(T)": 1.86, "ωB97M-V": 0.74, "ωB97M(2)": 4.01}}}, "doses": [{"dose": "Ni(CO)4", "sum": "Ni(CO)4(g) → Ni(CO)* + 3 CO(g)", "steps": [{"step": "Ni(CO)4(g) → Ni(CO)4*", "rev-vdW-DF2": [-0.37, 0.0, 3.8, 3.6, 3.4], "r²SCAN+rVV10": [-0.43, 0.0, 3.8, 3.7, 3.7], "optB88-vdW": [-0.5, 0.0, 3.8, 3.7, 3.7], "RPBE": [0.2, 0.2, -2.0, -1.4, -0.9]}, {"step": "Ni(CO)4* → Ni(CO)3* + CO*", "rev-vdW-DF2": [-0.16, 0.44, 7.4, 8.1, 8.7], "r²SCAN+rVV10": [-0.22, 0.42, 7.6, 8.3, 8.8], "optB88-vdW": [-0.1, 0.51, 6.7, 7.5, 8.1], "RPBE": [0.28, 0.98, 1.6, 3.4, 4.6], "bonds_at_the_saddle": "Ni–C 2.29 Å", "log10_prefactor": 12.0}, {"step": "Ni(CO)3* → Ni(CO)2* + CO*", "rev-vdW-DF2": [0.33, 0.33, 9.5, 10.0, 10.3], "r²SCAN+rVV10": [0.37, 0.37, 8.7, 9.3, 9.8], "optB88-vdW": [0.31, 0.31, 9.7, 10.2, 10.5], "RPBE": [0.21, 0.24, 9.9, 10.3, 10.6], "bonds_at_the_saddle": "Ni–C 2.64 Å", "log10_prefactor": 12.9}, {"step": "Ni(CO)2* → Ni(CO)* + CO*", "rev-vdW-DF2": [0.45, 0.72, 4.9, 6.2, 7.1], "r²SCAN+rVV10": [0.37, 5.4, 6.6, 7.4], "optB88-vdW": [0.51, 0.79, 4.1, 5.5, 6.5], "RPBE": [0.41, 0.74, 4.5, 5.9, 6.9], "bonds_at_the_saddle": "Ni–C 2.32 Å", "log10_prefactor": 12.5}, {"step": "CO* → CO(g)", "times": "3", "rev-vdW-DF2": [0.26, 0.26, 13.0, 13.1, 13.1], "r²SCAN+rVV10": [0.31, 0.31, 12.6, 13.0, 13.1], "optB88-vdW": [0.27, 0.27, 13.0, 13.1, 13.1], "RPBE": [-0.03, 0.0, 13.0, 13.1, 13.1], "log10_prefactor": 15.4}]}, {"dose": "SiH2I2", "sum": "Ni(CO)* → Ni(s) + CO(g)", "steps": [{"step": "Ni(CO)* → Ni* + CO*", "note": "Its lowest proposed path had no saddle. Any further barrier is the height of a pose on that path over the lowest one.", "rev-vdW-DF2": [1.27, 1.35, -1.1, 1.5, 3.3], "r²SCAN+rVV10": [1.35, 1.49, -2.6, 0.3, 2.3], "optB88-vdW": [1.24, 1.3, -0.6, 1.9, 3.6], "RPBE": [1.28, 1.38, -1.4, 1.2, 3.1], "log10_prefactor": 13.3}, {"step": "CO* → CO(g)", "values": "as above"}, {"step": "Ni* → Ni(s)", "reaction_energy_eV": {"rev-vdW-DF2": 0.28, "r²SCAN+rVV10": 0.28, "optB88-vdW": 0.23, "RPBE": 0.4}}]}]}, "competing_reactions": {"fastest_steps_of_each_reactant_and_ligand": {"Ni(CO)4*": [{"step": "Ni(CO)4* → Ni(CO)4(g)", "rev-vdW-DF2": [0.37, 0.37, 12.7, 13.1, 13.1], "r²SCAN+rVV10": [0.43, 0.43, 12.1, 12.7, 13.1], "optB88-vdW": [0.5, 0.5, 11.4, 12.1, 12.6], "RPBE": [-0.2, 0.0, 13.0, 13.1, 13.1], "log10_prefactor": 16.4}, {"step": "Ni(CO)4* → Ni(CO)3* + CO*", "values": "as above"}], "SiH2I2*": [{"step": "SiH2I2* → SiH2I2(g)", "rev-vdW-DF2": [0.54, 0.54, 11.7, 12.5, 13.0], "r²SCAN+rVV10": [0.54, 0.54, 11.6, 12.5, 13.0], "optB88-vdW": [0.65, 0.65, 10.5, 11.5, 12.2], "RPBE": [-0.25, 0.0, 13.0, 13.1, 13.1], "log10_prefactor": 17.2}, {"step": "SiH2I2* → SiH2I* + I*", "rev-vdW-DF2": [-1.08, 0.24, 10.2, 10.7, 10.9], "r²SCAN+rVV10": [-1.23, 0.31, 9.5, 10.0, 10.4], "optB88-vdW": [-1.07, 0.26, 10.0, 10.4, 10.8], "RPBE": [-0.99, 0.41, 8.4, 9.1, 9.6], "bonds_at_the_saddle": "I–Si 2.54 Å", "log10_prefactor": 12.8}, {"step": "SiH2I2* → SiHI2* + H*", "rev-vdW-DF2": [-0.88, 7.0, 8.0, 8.8], "r²SCAN+rVV10": [-1.07, 0.77, 5.9, 7.1, 8.0], "optB88-vdW": [-0.87, 0.71, 6.5, 7.7, 8.5], "RPBE": [-0.78, 0.76, 6.1, 7.3, 8.2], "bonds_at_the_saddle": "Si–H 1.99 Å", "log10_prefactor": 13.9}], "CO*": [{"step": "CO* → CO(g)", "values": "as above"}, {"step": "CO* → C* + O*", "rev-vdW-DF2": [0.62, 1.52, -4.0, -1.3, 0.7], "r²SCAN+rVV10": [0.91, 1.75, -6.4, -3.2, -1.0], "optB88-vdW": [0.46, 1.42, -3.0, -0.4, 1.4], "RPBE": [0.69, 1.74, -6.3, -3.1, -0.9], "bonds_at_the_saddle": "C–O 2.42 Å", "log10_prefactor": 12.1}]}, "the_precursor_alone": {"about": "One dose and purge of the precursor on the clean face at 400 °C, in rev-vdW-DF2's simulation.", "gases_given_off_less_taken_up_per_nm2": {"CO(g)": 8.9, "Ni(CO)4(g)": -2.2}, "left_on_each_nm2": {"Si*": 1.4}, "one_of_its_routes": "NiSi2(s) + Ni(CO)4(g) → 2 NiSi(s) + 4 CO(g)", "steps": [{"step": "Ni(CO)4(g) → Ni(CO)4*", "values": "as above"}, {"step": "Ni(CO)4* → Ni(CO)3* + CO*", "values": "as above"}, {"step": "Ni(CO)3* → Ni(CO)2* + CO*", "values": "as above"}, {"step": "Ni(CO)2* → Ni(CO)* + CO*", "values": "as above"}, {"step": "Ni(CO)* → Ni* + CO*", "values": "as above"}, {"step": "CO* → CO(g)", "times": "4", "values": "as above"}, {"step": "Ni* → Ni(s)", "values": "as above"}, {"step": "NiSi2(s) → NiSi(s) + Si*", "times": "2", "reaction_energy_eV": {"rev-vdW-DF2": 0.1, "r²SCAN+rVV10": 0.3, "optB88-vdW": -0.01, "RPBE": 0.04}}, {"step": "1/2 Ni(s) + Si* → 1/2 NiSi2(s)", "times": "2", "reaction_energy_eV": {"rev-vdW-DF2": -0.59, "r²SCAN+rVV10": -0.73, "optB88-vdW": -0.47, "RPBE": -0.49}}]}, "by_thermodynamics": {"about": "Each reactant's most favourable overall reaction by itself or with the film, whatever its rate, among the calculated solids and this network's gases, by rev-vdW-DF2's free energy at 300 °C.", "Ni(CO)4": {"reaction": "7 NiSi2(s) + Ni(CO)4(g) → 8 NiSi(s) + 2 SiO2(s) + 4 SiC(s)", "electronic energy, and free energy at 200, 300 and 400 °C with each gas at 1 bar, in eV": {"rev-vdW-DF2": [-14.94, -12.99, -12.59, -12.2], "r²SCAN+rVV10": [-15.84, -13.89, -13.49, -13.09], "optB88-vdW": [-15.77, -13.82, -13.42, -13.03], "RPBE": [-11.51, -9.56, -9.16, -8.76]}, "agreement": "The functionals agree on the sign at 300 °C, where they differ by up to 4.33 eV, or 36% of its mean size."}, "SiH2I2": {"reaction": "SiH2I2(g) → 1/2 Si(s) + 1/2 SiI4(g) + H2(g)", "electronic energy, and free energy at 200, 300 and 400 °C with each gas at 1 bar, in eV": {"rev-vdW-DF2": [-0.11, -0.29, -0.32, -0.35], "r²SCAN+rVV10": [-0.06, -0.24, -0.27, -0.3], "optB88-vdW": [-0.1, -0.27, -0.3, -0.34], "RPBE": [0.06, -0.11, -0.14, -0.17]}, "agreement": "The functionals agree on the sign at 300 °C, where they differ by up to 0.18 eV, or 70% of its mean size."}}, "decomposition_in_the_gas": {"method": "Single points in Gaussian bases in our DFT code, on PBE0-D3(BJ) structures, for the single steps that a search with the learned potential OrbMol-v2 found likeliest. Saddles have transition-state theory's rates, and bonds that break without one a ceiling, from rejoining at every collision. The rates are for 10 Pa of the vapour in 100 Pa of N2, and are forward ones alone, so less is lost where the products rejoin. Surfaces, chains and routes of several steps aren't counted, and can be far faster. Against 5 measured rates of silanes' and aluminium alkyls' eliminations at high pressure, the rates were off by a mean factor of 18.1 in ωB97M-V, 19.8 in PBE0-D3(BJ) and 86.0 in r²SCAN-D4. As free-energy barriers, in ωB97M-V, 8 differences between them of over 0.2 eV (0.68 on average) were 29% off, and 100% had the right sign. So ωB97M-V missed our pass mark (tenfold, with differences under 50% off and 85% right in sign). No transition metal's rate was checked, nor the slowing at low pressure. These rates aren't in the simulation.", "Ni(CO)4": {"fastest_at_400_°C": "Ni(CO)4 → Ni(CO)3 + CO", "doubts": ["Some of these results are doubtful; see the notes after them."], "log10 of a ceiling on the calculated channels' forward rate per second at 200, 300 and 400 °C": {"ωB97M-V": [4.4, 5.4, 6.0], "PBE0-D3(BJ)": [3.4, 4.7, 5.5], "r²SCAN-D4": [1.8, 3.6, 4.7], "ωB97M(2)": [0.3, 2.5, 3.9], "CCSD(T)": [2.6, 4.2, 5.1]}, "notes_on_the_results": {"doubts": ["ωB97M-V's energy of Ni(CO)4 → Ni(CO)3 + CO is 29 kJ/mol below CCSD(T)'s 131 (both electronic), so the main value is unsure."]}}, "SiH2I2": {"fastest_at_400_°C": "SiH2I2 → SiHI + HI", "log10 of the calculated channels' forward rate per second at 200, 300 and 400 °C": {"ωB97M-V": [-13.2, -8.7, -5.7], "PBE0-D3(BJ)": [-14.2, -9.5, -6.2], "r²SCAN-D4": [-14.1, -9.3, -6.1], "ωB97M(2)": [-13.8, -9.3, -6.1], "CCSD(T)": [-13.5, -9.0, -5.8]}}}}, "simulated_growth": {"about": "Simulated every 25 °C. Growth is the metal's atoms a nm² in the last cycle, and counts from 0.15. It's unlimited, as in chemical vapour deposition, if it's over 30 or if a dose of the precursor by itself still deposits over a quarter as much after 200 to 1,900 s of it, on the shared steps, which lack any traps or routes that this cycle's add. That deposit may then still be changing, by tenfold or more. What one reactant deposits otherwise is named at about that share, and etching is a net loss of the metal. Such rates assume an endless supply of gas. Self-limited growth needn't be saturated, since the cycle may clear the residues that stop a reactant by itself. A window is where growth is self-limited, the metal's share of the deposit is within 9 at.% of the film's, the precursor doesn't go on depositing with its residues, and no foreign solid is named. One is named only if it's favoured at the end of every dose (in unlimited growth, of the precursor's), among the elements and the incomplete set of compounds, nearly all binary, that were calculated. The face also has to hold over one atom a nm² of each of its foreign elements, even if only in whole ligands, so a solid may be favoured within a window too. Of several, the one that gains most for each of its atoms is named, though another may be more stable. All four functionals put every checked deposition from a halide, a carbonyl or RuO4 too far uphill, by about half of its enthalpy's mean size, so a lack of growth, or etching, may be false even where they agree.", "doubt": "Any metal from the precursor by itself grows at this compound face's rates, though it would soon cover the face, so such growth may be false. The precursor's carbon has no sink in the model's main runs, so any that stays shuts the face, and limits the growth by assumption. A lack of deposition by the precursor alone, or a window's upper end, is therefore no sign that it's stable. In the other limit, if its carbon can also become graphite with no barrier, which may be too easy, the precursor alone first goes on depositing at 275 °C in rev-vdW-DF2. Only bare C atoms and chains become graphite, so any other fragments can jam the face, and delay that by over 100 K. Near or below the simulated amounts of Ni*, DFT's layers rebuild the face or react, so their saturation is unsure, and a real face may go on reacting.", "rev-vdW-DF2": {"outcomes": {"50 to 150 °C": "no growth of NiSi2, with solid SiO2 favoured", "175 to 200 °C": "no growth of NiSi2", "225 °C": "no growth of NiSi2, with solid C favoured", "250 to 275 °C": "unlimited growth, off the film's composition", "300 to 650 °C": "unlimited growth"}, "°C": [100, 150, 200, 250, 300, 350, 400], "Ni in a cycle": [0, 0.073, 0.03, 0.23, 1.5, 1.8, 2.2], "Si in a cycle": [0, 0.007, 0, 0, 2.9, 3.6, 4.5], "Ni from the precursor alone, with no sink for its carbon": [0, 0, 0.03, 0.12, 0.6, 1.2, 2.0], "Ni from the precursor alone, if its residues can form solids, and its carbon graphite, with no barrier": [0, 0, 0.03, 0.12, 0.6, 1.2, 2.0], "still_changing_in_the_last_cycle": "200 °C", "earlier_cycles_that_did_grow_where_the_last_doesn't,_if_ten_or_more": {"175 °C": 50, "200 °C": 24, "225 °C": 25}, "C left in broken ligands by its first dose": [0, 0, 0, 0, 0, 0, 0], "at_225_°C_where_the_cycles_give_no_growth": {"left_on_each_nm2": {"Ni*": 16, "NiI*": 4.4, "Ni(CO)*": 2.6}, "most_limiting_step": "Ni(CO)4* → Ni(CO)3* + CO*, in the dose and purge of Ni(CO)4. Its barrier on the bare face is 0.44 eV. Made ten times faster both ways, it raises the growth a few cycles later from 0.081 to 0.19, the most of 5 tried that pile up no residue. Over the last 20 of 200 more cycles the mean growth is 0.19 with that haste, and 0.08 without."}}, "r²SCAN+rVV10": {"outcomes": {"50 to 200 °C": "no growth of NiSi2, with solid SiO2 favoured", "225 °C": "no growth of NiSi2", "250 to 475 °C": "unlimited growth, off the film's composition", "500 to 650 °C": "unlimited growth"}, "°C": [100, 150, 200, 250, 300, 350, 400], "Ni in a cycle": [0, 0, 0.0062, 0.17, 1.0, 2.0, 4.6], "Si in a cycle": [0, 0.0086, 0, 0, 0, 0, 0.012], "Ni from the precursor alone, with no sink for its carbon": [0, 0, 0.018, 0.082, 0.62, 2.0, 4.6], "Ni from the precursor alone, if its residues can form solids, and its carbon graphite, with no barrier": [0, 0, 0.018, 0.082, 0.62, 2.0, 4.6], "still_changing_in_the_last_cycle": "200 to 225 °C", "earlier_cycles_that_did_grow_where_the_last_doesn't,_if_ten_or_more": {"200 °C": 57, "225 °C": 16}, "C left in broken ligands by its first dose": [0, 0, 0, 0, 0, 0, 0], "at_225_°C_where_the_cycles_give_no_growth": {"left_on_each_nm2": {"Ni*": 16, "Ni(CO)*": 5.0, "NiI*": 4.4, "H*": 0.18}, "most_limiting_step": "CO* → CO(g), in the dose and purge of Ni(CO)4. Its barrier on the bare face is 0.31 eV. Made ten times faster both ways, it raises the growth a few cycles later from 0.053 to 0.14, the most of 7 tried that pile up no residue. Over the last 20 of 200 more cycles the mean growth is 0.12 with that haste, and 0.051 without."}}, "optB88-vdW": {"outcomes": {"50 to 125 °C": "no growth of NiSi2, with solid SiO2 favoured", "150 to 200 °C": "no growth of NiSi2", "225 to 275 °C": "unlimited growth, off the film's composition", "300 to 650 °C": "unlimited growth"}, "°C": [100, 150, 200, 250, 300, 350, 400], "Ni in a cycle": [0, 0.011, 0.13, 0.86, 4.4, 5.0, 5.8], "Si in a cycle": [0.0091, 0, 0, 0, 8.8, 10, 12], "Ni from the precursor alone, with no sink for its carbon": [0, 0.0057, 0.063, 0.55, 1.7, 3.8, 5.4], "Ni from the precursor alone, if its residues can form solids, and its carbon graphite, with no barrier": [0, 0.0057, 0.063, 0.55, 1.7, 3.8, 5.4], "still_changing_in_the_last_cycle": "150 to 175 °C", "earlier_cycles_that_did_grow_where_the_last_doesn't,_if_ten_or_more": {"150 °C": 52, "175 °C": 15, "200 °C": 20}, "C left in broken ligands by its first dose": [0, 0, 0, 0, 0, 0, 0], "at_200_°C_where_the_cycles_give_no_growth": {"left_on_each_nm2": {"Ni*": 16, "NiI*": 4.2, "Ni(CO)*": 3.3, "I*": 0.098}, "most_limiting_step": "CO* → CO(g), in the dose and purge of Ni(CO)4. Its barrier on the bare face is 0.27 eV. Made ten times faster both ways, it raises the growth a few cycles later from 0.13 to 0.3, the most of 5 tried that pile up no residue. Over the last 20 of 200 more cycles the mean growth is 0.29 with that haste, and 0.13 without."}}, "RPBE": {"outcomes": {"50 to 650 °C": "no growth of NiSi2"}, "°C": [100, 150, 200, 250, 300, 350, 400], "Ni in a cycle": [0, 0, 0, 0, 0, 0, 0], "Si in a cycle": [0, 0, 0, 0, 0, 0, 0], "Ni from the precursor alone, with no sink for its carbon": [0, 0, 0, 0, 0, 0, 0], "Ni from the precursor alone, if its residues can form solids, and its carbon graphite, with no barrier": [0, 0, 0, 0, 0, 0, 0], "C left in broken ligands by its first dose": [0, 0, 0, 0, 0, 0, 0], "at_400_°C_where_the_cycles_give_no_growth": {"left_on_each_nm2": {"Si*": 1.5}, "most_limiting_step": "SiH2I2* → SiH2I* + I*, in the dose and purge of SiH2I2. Its barrier on the bare face is 0.41 eV. Made ten times faster both ways, it raises the growth a few cycles later from 9.7e-08 to 4.1e-07, the most of 20 tried that pile up no residue. Over the last 20 of 200 more cycles the mean growth is 4.9e-07 with that haste, and 1e-07 without."}}, "rev-vdW-DF2, if every adsorbate crowds every other": {"50 to 650 °C": "no growth of NiSi2"}, "rev-vdW-DF2, if a metal atom can join or leave the film with one halogen, as at a kink": {"50 to 150 °C": "no growth of NiSi2, with solid SiO2 favoured", "175 to 200 °C": "no growth of NiSi2", "225 °C": "no growth of NiSi2, with solid C favoured", "250 to 275 °C": "unlimited growth, off the film's composition", "300 to 650 °C": "unlimited growth"}}, "one_simulated_cycle": {"about": "Cycle 100 of rev-vdW-DF2's simulation at 250 °C, on each nm². Only the largest amounts are given.", "doses": [{"dose": "Ni(CO)4", "gases_given_off_less_taken_up": {"CO(g)": 0.54, "Ni(CO)4(g)": -0.23}, "left_after_its_purge": {"Ni*": 16, "NiI*": 4.4, "Ni(CO)*": 1.9}, "change_in_solids": {"Ni(s)": -0.14}}, {"dose": "SiH2I2", "gases_given_off_less_taken_up": {"CO(g)": 0.37}, "left_after_its_purge": {"Ni*": 16, "NiI*": 4.4, "Ni(CO)*": 1.5}, "change_in_solids": {"Ni(s)": 0.37}}]}, "simulated_window_up_to_400_°C": {"rev-vdW-DF2": "none", "r²SCAN+rVV10": "none", "optB88-vdW": "none", "RPBE": "none", "agreement": "No functional has one.", "rev-vdW-DF2, if every adsorbate crowds every other": "none", "rev-vdW-DF2, if a metal atom can join or leave the film with one halogen, as at a kink": "none"}}